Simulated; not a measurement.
{"formula": "EuHfF7", "space_group": "P2_1", "property": "orbital make-up of the electronic states", "method": {"name": "r²SCAN, with Löwdin's projections of the states", "program": "our DFT code", "known_error": "In our tests on 61 crystals, our DFT code and VASP agreed within 0.05 eV on a centre and 1 point on a share nine times in ten, but another choice of orbitals often changes a share by 10 to 60% of itself, and typically moves a centre by 0.1 eV, or by 0.3 for an early metal's d and 0.7 for a metal's p."}, "notes": ["Our DFT code projects the states on free atoms' orbitals, made orthogonal by Löwdin's method, and our own script averages over energy, so counts and shares are approximate.", "A shell's centre is the mean energy of the middle 80% of its filled states, over all its element's atoms, and its marks are the means around their 10% and 90% points. Its count includes its share of the bonds, so a formally empty shell has one too.", "What a shell has below the lowest energy that is counted, as in the 2s bands of N, O and F, is left out, so its count can be short.", "Energies are from the valence-band top, and states are counted down to −12 eV. A shell may have gaps between its marks, so its centre is a mean and needn't be a level. Weight in a distant band can pull a mark far out, and the centre too.", "The shares of the highest filled and the lowest empty state are means over any states that are degenerate with them. Those within 0.3 eV can differ, since a flatter band nearby can outweigh that state.", "The rest of the states lies in shells that aren't named, such as most elements' outer s, or in no orbital, as between the atoms. Most metals' empty p shells aren't projected on, so their neighbours' counts and shares take in part of that weight.", "The d shell of Eu is wide enough to take in part of the neighbours' states, so its weight in the filled states can be too high.", "These states are calculated without spin–orbit coupling, which would split Eu 4f and Hf 5d.", "The remaining notes are on the crystal's structure and ground state.", "r²SCAN puts Eu's filled 4f levels too high, which narrows the gap of a compound of divalent Eu or closes it, and its volume can be 5% too small. It also binds trivalent Eu too weakly, by about 0.6 eV for each Eu atom beyond its usual error, in our test against measurement.", "Beside the open 4f shell of trivalent Ce, Eu or Yb, the gap in r²SCAN usually opens at the 4f levels, and was 4 to 8 times too narrow in our tests on five oxides.", "With spin–orbit coupling a gap in r²SCAN is usually too narrow, so it needn't be nearer the real one than the gap without.", "r²SCAN can choose the wrong magnetic order, or give one to a crystal that really has none."], "caution": "The crystal's structure or ground state is in some doubt; see the notes after the results.", "values": {"filled_shells": {"Eu 5d": {"electrons_per_atom": 0.9, "centre_eV": -3.34, "lower_mark_eV": -4.5, "upper_mark_eV": -2.1}, "Eu 4f": {"electrons_per_atom": 6.1, "centre_eV": -0.54, "lower_mark_eV": -1.7, "upper_mark_eV": 0.0}, "Hf 5d": {"electrons_per_atom": 1.4, "centre_eV": -3.77, "lower_mark_eV": -4.6, "upper_mark_eV": -2.8}, "F 2p": {"electrons_per_atom": 5.5, "centre_eV": -2.65, "lower_mark_eV": -4.2, "upper_mark_eV": -1.5}}, "shares_within_0.3_eV_of_the_valence_band_top_percent": {"Eu 4f": 93, "F 2p": 6, "the rest": 1}, "shares_within_0.3_eV_of_the_conduction_band_bottom_percent": {"Eu 4f": 94, "F 2p": 5, "the rest": 1}, "shares_of_the_highest_filled_state_percent": {"Eu 4f": 89, "F 2p": 10, "the rest": 1}, "shares_of_the_lowest_empty_state_percent": {"Eu 4f": 96, "F 2p": 3, "the rest": 1}, "other_spins_edge_below_the_valence_band_top_eV": 1.14, "other_spins_edge_above_the_conduction_band_bottom_eV": 3.74, "top_and_bottom_have_opposite_spins": false}, "structure": {"cell": {"a": 6.154, "b": 5.775, "c": 8.298, "beta": 102.7}, "sites": [["Eu", "2a", 0.154, 0, 0.1878], ["Hf", "2a", 0.3142, 0.9901, 0.7254], ["F", "2a", 0.0494, 0.3125, 0.0269], ["F", "2a", 0.0703, 0.2234, 0.7132], ["F", "2a", 0.1025, 0.7216, 0.7068], ["F", "2a", 0.2649, 0.0002, 0.4795], ["F", "2a", 0.3596, 0.9855, 0.9713], ["F", "2a", 0.4483, 0.2512, 0.2661], ["F", "2a", 0.4409, 0.7258, 0.2565]], "relaxed_in": "r²SCAN", "starting_structure": "a calculated one from the Materials Project"}, "ground_state": {"method": "r²SCAN", "program": "our DFT code", "energy_above_hull_meV_per_atom": 18, "magnetic_order": "ferromagnetic", "kind_of_order_is_decided_in_this_method": false}, "notes_on_the_results": {"notes": ["The remaining notes are on the crystal's structure and ground state.", "Its Eu has a moment of about 6 μB, which marks it as trivalent, or nearly so. The real trivalent ion has no moment in its ground state, since its orbital moment, which is left out here, cancels its spin. r²SCAN also puts its one empty majority-spin 4f level at or just above the Fermi level, which closes any real gap or makes it far too narrow.", "The magnetic order is undecided, since the lowest states are too close to rank with confidence."]}, "run_times": {"this_property": ["Our DFT code, r²SCAN single point with density of states (18 atoms, 100 k-points, 630-point k-mesh for the density of states, spin-polarised): 5.8 min on 16 vCPUs (Intel Xeon)."]}}